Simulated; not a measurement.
{"formula": "CuInHfS3", "space_group": "P2_1/m", "property": "spin–orbit splittings at the band edges", "method": {"name": "r²SCAN with spin–orbit coupling", "program": "dft", "known_error": "In our tests on 11 semiconductors with no atom heavier than tellurium, r²SCAN's split-off energies were typically 5% under the measured ones (in Carrier and Wei, arXiv:cond-mat/0403409), while its gaps are usually too narrow, and its spin splittings have had only one test against measurement (Sakano et al., arXiv:1205.3005)."}, "notes": ["The bands, and so the gap, were made self-consistent with spin–orbit coupling, with no atom moved.", "The crystal has an inversion, which with time reversal keeps every level twofold, so no band's spins are split.", "Coordinates of k are in the reciprocal axes of the conventional cell.", "The remaining notes are on the crystal's structure and ground state.", "r²SCAN puts Cu's and Ag's filled d levels too high, so such a compound's gap is typically 0.6 to 1.1 eV too narrow, and can close."], "structure": {"cell": {"a": 7.821, "b": 3.697, "c": 9.82, "beta": 112.63}, "sites": [["Cu", "2e", 0.0753, 0.25, 0.1013], ["In", "2e", 0.2786, 0.25, 0.8087], ["Hf", "2e", 0.6941, 0.25, 0.6623], ["S", "2e", 0.0834, 0.25, 0.3378], ["S", "2e", 0.5529, 0.25, 0.3741], ["S", "2e", 0.7597, 0.25, 0.9316]], "relaxed_in": "r²SCAN", "starting_structure": "a calculated one from the Open Quantum Materials Database"}, "values": {"r²SCAN_gap_without_the_coupling_eV": 0.8, "r²SCAN_gap_with_the_coupling_eV": 0.8, "valence_top_at": "Γ", "conduction_bottom_at": "near k = (0.08, 0, 0.25)", "valence_spin_splitting_meV": 0, "valence_spin_splitting_coefficient_α_eV_Å": 0, "conduction_spin_splitting_meV": 0, "conduction_spin_splitting_coefficient_α_eV_Å": 0}, "ground_state": {"method": "r²SCAN", "program": "dft", "energy_above_hull_meV_per_atom": 58, "magnetic_order": "none"}, "notes_on_the_results": {"notes": ["Without the coupling, neither edge is a threefold level that lies clear of the other bands, so no split-off energy is given."]}, "run_times": {"this_property": ["r²SCAN+SOC single point with band energies (12 atoms, 60 k-points, with a search for the band edges over many further k-points): 18 s on 16 vCPUs (AMD EPYC)."]}}